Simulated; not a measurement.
{"formula": "Cs2KSr2Cl7", "space_group": "I4/mmm", "property": "refractive index and optical absorption", "method": {"name": "r²SCAN+rVV10 by independent particles, moved to HSE06's gap, without excitons, local fields, phonons or spin–orbit coupling", "program": "dft", "known_error": "In our tests on 54 crystals with direct gaps over 1.2 eV, it missed the refractive index measured below the gap by 3% on average, while Abbe numbers were about a quarter too high, and absorption near the edge was often only half the measured."}, "notes": ["The onsets rest on HSE06's gap, which is too narrow in such halides, and leave out excitons, which lower a real edge and so take back part of that error. In our tests on five, that gap lay from 1.5 eV under the measured edge of absorption to 0.3 above it.", "The remaining notes are on the crystal's structure and ground state.", "The gap of a halide in r²SCAN+rVV10 is typically 25 to 35% too narrow, by our tests."], "values": {"refractive_index_at_long_wavelengths": 1.58, "electronic_permittivity": 2.49, "refractive_index_at_589_nm": 1.6, "refractive_index_at_589_nm_by_polarisation": {"across c": 1.59, "along c": 1.6}, "birefringence_at_long_wavelengths": 0.006, "birefringence_at_589_nm": 0.006, "abbe_number": 46, "onset_of_direct_absorption_at_1_per_μm_eV": 6.26, "onset_above_band_gap_eV": 0.17, "onset_of_direct_absorption_at_10_per_μm_eV": 7.28, "direct_absorption_at_589_nm_per_μm": 0, "efficiency_of_an_ideal_solar_cell_0.5_μm_thick_by_direct_absorption_percent": 0.0}, "structure": {"cell": {"a": 5.583, "c": 28.189}, "sites": [["Cs", "4e", 0, 0, 0.1809], ["K", "2a", 0, 0, 0], ["Sr", "4e", 0, 0, 0.4001], ["Cl", "2b", 0, 0, 0.5], ["Cl", "4e", 0, 0, 0.3001], ["Cl", "8g", 0, 0.5, 0.0935]], "relaxed_in": "r²SCAN+rVV10", "starting_structure": "a calculated one from the Alexandria database"}, "ground_state": {"method": "r²SCAN+rVV10", "program": "dft", "energy_above_hull_meV_per_atom": 84, "magnetic_order": "none"}, "notes_on_the_results": {"notes": ["Every transition is moved up by 0.72 eV, which makes the least direct gap 6.22 eV, as in HSE06. The band gap in HSE06 is 6.09 eV, and without phonons nothing is absorbed between the two.", "The transition across r²SCAN+rVV10's least direct gap, at Γ, is allowed: its Kane energy 2|p|²/m is 4.20 eV, as a mean over polarisations (4.2 across c and 4.3 along c). That is summed over the 3 transitions within about 0.03 eV of the lowest.", "The polarisations' onsets lie close together: their spread, from where one reaches 1 per μm to where all do, is 0.02 eV.", "Up to 13 eV, the mean ε₂, smoothed by 0.1 eV, has peaks of 2.9 at 7.9 eV, 3.4 at 8.5 eV and 2.9 at 10.9 eV."]}, "run_times": {"this_property": ["HSE06 single point with band energies (12 atoms, 25 k-points, bands at 5 k-points): 20 s on 16 vCPUs (Intel Xeon).", "r²SCAN+rVV10 single point with independent-particle optics (12 atoms, 49 k-points, 133 bands, k·p interpolation between the k-points): 41 s on 4 vCPUs (Intel Xeon).", "r²SCAN+rVV10 single point with independent-particle optics (12 atoms, 49 k-points, 1 k-point for the optics, 50 empty bands): 23 s on 4 vCPUs (Intel Xeon).", "Together these used 9.6 vCPU-minutes."]}}